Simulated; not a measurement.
{"formula": "YCu4Al8Si", "space_group": "I4/mmm", "property": "electric field gradients and quadrupole couplings", "method": {"name": "r²SCAN", "program": "dft", "known_error": "In our tests on 74 crystals, 83 quadrupole couplings of various elements lay typically 10% from the measured ones, and within 25% four times in five, though small ones can be far off."}, "notes": ["The gradients are for atoms at rest. Vzz is the tensor's principal value of largest size. A coupling is the size of eQVzz/h, for the isotope's tabulated quadrupole moment Q (Stone, IAEA, INDC(NDS)-0833, 2021). A site's number counts its element's sites in the structure's order."], "caution": "Some of these results are doubtful; see the notes after them.", "structure": {"cell": {"a": 5.76, "c": 27.355}, "sites": [["Y", "4d", 0, 0.5, 0.25], ["Cu", "2a", 0, 0, 0], ["Cu", "2b", 0, 0, 0.5], ["Cu", "4e", 0, 0, 0.207], ["Cu", "8g", 0, 0.5, 0.1044], ["Al", "16m", 0.2459, 0.2459, 0.1551], ["Al", "16m", 0.2498, 0.2498, 0.4478], ["Si", "4e", 0, 0, 0.2892]], "relaxed_in": "r²SCAN", "starting_structure": "a guess, made by putting other elements into another crystal's structure, and relaxing or resizing it with learned potentials"}, "values": {"sites": {"Y": {"Vzz_1e21_V_per_m2": 5.04, "asymmetry": 0.0}, "Cu1": {"Vzz_1e21_V_per_m2": -0.84, "asymmetry": 0.0, "Vzz_axis": "along c", "isotope": "63Cu", "quadrupole_coupling_size_MHz": 4.46, "highest_NQR_line_MHz": 2.23}, "Cu2": {"Vzz_1e21_V_per_m2": -0.72, "asymmetry": 0.0, "Vzz_axis": "along c", "isotope": "63Cu", "quadrupole_coupling_size_MHz": 3.83, "highest_NQR_line_MHz": 1.92}, "Cu3": {"Vzz_1e21_V_per_m2": -0.37, "asymmetry": 0.0, "Vzz_axis": "along c (towards a neighbouring Si)", "isotope": "63Cu", "quadrupole_coupling_size_MHz": 1.99, "highest_NQR_line_MHz": 0.994}, "Cu4": {"Vzz_1e21_V_per_m2": 1.38, "asymmetry": 0.07, "Vzz_axis": "along c", "isotope": "63Cu", "quadrupole_coupling_size_MHz": 7.34, "highest_NQR_line_MHz": 3.67}, "Al1": {"Vzz_1e21_V_per_m2": 1.57, "asymmetry": 0.36, "isotope": "27Al", "quadrupole_coupling_size_MHz": 5.57, "highest_NQR_line_MHz": 1.63}, "Al2": {"Vzz_1e21_V_per_m2": null}, "Si": {"Vzz_1e21_V_per_m2": -1.94, "asymmetry": 0.0}}}, "ground_state": {"method": "r²SCAN", "program": "dft", "energy_above_hull_meV_per_atom": 0, "magnetic_order": "none"}, "notes_on_the_results": {"notes": ["In 10²¹ V/m², Vzz comes out as +0.12 (asymmetry 0.86) at Al2. That isn't given as a value, since it changes much with the k-points.", "At Cu1, a coarser mesh of k-points changes the gradient by 16%.", "At Cu2, a coarser mesh of k-points changes the gradient by 24%.", "At Cu3, a coarser mesh of k-points changes the gradient by 19%.", "At Cu4, a coarser mesh of k-points changes the gradient by 7%.", "By Löwdin's projections, Cu1's d orbitals hold 9.67 electrons, and dxy + dx²−y² − (dxz + dyz)/2 − dz² is 0.00, with z along the axis of Vzz; Cu2's d orbitals hold 9.67 electrons, and dxy + dx²−y² − (dxz + dyz)/2 − dz² is +0.01, with z along the axis of Vzz; Cu4's d orbitals hold 9.67 electrons, and dxy + dx²−y² − (dxz + dyz)/2 − dz² is −0.01, with z along the axis of Vzz. These counts move charge from anions to cations, so they compare only between sites with like neighbours, and to about 0.03 electron. A positive imbalance makes Vzz more positive, but uneven p orbitals, which aren't counted, often outweigh it.", "At Y, Al1 and Si, a coarser mesh of k-points may change the gradient by up to a quarter, or by 0.04 × 10²¹ V/m² where it is small.", "Where the asymmetry is near 1, Vzz's sign and axis say little."]}, "run_times": {"this_property": ["r²SCAN single point with electric field gradients, 2 runs (28 atoms): 13 s (147 k-points) and 16 s (243 k-points) on 16 vCPUs (AMD EPYC).", "r²SCAN single point (28 atoms, 243 k-points): 24 s on 16 vCPUs (AMD EPYC).", "Together these used 14 vCPU-minutes."]}}